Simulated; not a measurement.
{"formula": "SrMgB12", "space_group": "P4/mmm", "property": "orbital make-up of the electronic states", "method": {"name": "r²SCAN, with Löwdin's projections of the states", "program": "our DFT code", "known_error": "In our tests on 61 crystals, our DFT code and VASP agreed within 0.05 eV on a centre and 1 point on a share nine times in ten, but another choice of orbitals often changes a share by 10 to 60% of itself, and typically moves a centre by 0.1 eV, or by 0.3 for an early metal's d and 0.7 for a metal's p."}, "notes": ["Our DFT code projects the states on free atoms' orbitals, made orthogonal by Löwdin's method, and our own script averages over energy, so counts and shares are approximate.", "A shell's centre is the mean energy of the middle 80% of its filled states, over all its element's atoms, and its marks are the means around their 10% and 90% points. Its count includes its share of the bonds, so a formally empty shell has one too.", "Energies are from the valence-band top, and states are counted down to −17 eV. A shell may have gaps between its marks, so its centre is a mean and needn't be a level. Weight in a distant band can pull a mark far out, and the centre too.", "The shares of the highest filled and the lowest empty state are means over any states that are degenerate with them. Those within 0.3 eV can differ, since a flatter band nearby can outweigh that state.", "The rest of the states lies in shells that aren't named, such as most elements' outer s, or in no orbital, as between the atoms. Most metals' empty p shells aren't projected on, so their neighbours' counts and shares take in part of that weight.", "The empty d shell of Sr is projected on for the shares, and not for the counts.", "The d shell of Sr is wide enough to take in part of the neighbours' states, so its weight in the filled states can be too high."], "caution": "The crystal's structure or ground state is in some doubt; see the notes after the results.", "structure": {"cell": {"a": 4.146, "c": 8.28}, "sites": [["Sr", "1a", 0, 0, 0], ["Mg", "1b", 0, 0, 0.5], ["B", "2h", 0.5, 0.5, 0.103], ["B", "2h", 0.5, 0.5, 0.4007], ["B", "8t", 0.2022, 0.5, 0.2537]], "relaxed_in": "r²SCAN", "starting_structure": "a calculated one from the Alexandria database"}, "values": {"filled_shells": {"B 2p": {"electrons_per_atom": 2.6, "centre_eV": -4.61, "lower_mark_eV": -10.8, "upper_mark_eV": -1.5}}, "shares_within_0.3_eV_of_the_valence_band_top_percent": {"B 2p": 97, "Sr 4d": 1, "the rest": 1}, "shares_within_0.3_eV_of_the_conduction_band_bottom_percent": {"B 2p": 64, "Sr 4d": 32, "the rest": 3}, "shares_of_the_highest_filled_state_percent": {"B 2p": 99, "the rest": 1}, "shares_of_the_lowest_empty_state_percent": {"B 2p": 64, "Sr 4d": 32, "the rest": 4}}, "ground_state": {"method": "r²SCAN", "program": "our DFT code", "energy_above_hull_meV_per_atom": 65, "magnetic_order": "none"}, "notes_on_the_results": {"notes": ["The remaining notes are on the crystal's structure and ground state.", "In r²SCAN, a gap as narrow as this crystal's is often half the real one, or less."]}, "run_times": {"this_property": ["Our DFT code, r²SCAN single point with density of states, 2 runs (14 atoms, 196 k-points, 1,372-point k-mesh for the density of states): 7 to 10 s each on 16 vCPUs (AMD EPYC).", "Of these, the runs added for the analysis of the shells (methods run: r²SCAN) used 1.9 vCPU-minutes.", "Of these, the runs added for the analysis of the band edges (methods run: r²SCAN) used 2.7 vCPU-minutes.", "A calculation may also rest on runs that weren't added for it."]}}